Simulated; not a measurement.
{"formula": "Cs3ScNp2S6", "space_group": "C2/m", "property": "effective masses", "method": {"name": "r²SCAN+rVV10 without spin–orbit coupling or phonons, as the bare bands' conductivity masses, averaged over each edge's carriers at 300 K", "program": "The DFT code and BoltzTraP2 26.3.1", "known_error": "We have no test on magnets or on f bands, whose masses depend strongly on the functional."}, "notes": ["A carrier's mass is the harmonic mean over directions.", "The distance to the next band is the least at one k-point, among the states within 0.1 eV of the edge.", "The moments are held in their order, which a real crystal may have lost at 300 K. Another order, even of nearly the same energy, can halve or double a heavy mass.", "Values are capped at 50 mₑ. A heavier mass is only rough, and the interpolation's noise can make it far too light.", "The magnetic cell is 4 times as large as the crystal's primitive cell. That folds the bands, so the next band can be the same one, brought from another wavevector.", "In reality an actinide's 5f bands are much changed by spin–orbit coupling and by correlation, which are left out, so the figures for any edge that is made of them are only a rough guide.", "The remaining notes are on the crystal's structure and ground state.", "A partly filled 5f shell has several states in r²SCAN, and a calculation can end in one that is up to 0.1 eV per atom above the lowest, with another gap and another ranking of the magnetic orders.", "The ground state's moments on neptunium are the spins alone, without the orbital moments that spin–orbit coupling brings. The real moments on neptunium, and their order, may be quite different, or they may vanish.", "r²SCAN puts the filled 5f levels of neptunium too high and the empty ones too low, so the real gap may be much wider than r²SCAN's.", "The ground state's band edges weren't searched for again with spin–orbit coupling, so its gap with that may be too wide. The ground state's two gaps alone don't show whether spin–orbit coupling has inverted the bands.", "With spin–orbit coupling a gap in r²SCAN+rVV10 is usually too narrow, unless the bands are inverted, so it needn't be nearer the real one than the gap without.", "r²SCAN+rVV10 can choose the wrong magnetic order, or give one to a crystal that really has none."], "caution": "Some of these results are doubtful; see the notes after them.", "structure": {"cell": {"a": 7.059, "b": 12.223, "c": 8.33, "beta": 106.42}, "sites": [["Cs", "2a", 0, 0, 0], ["Cs", "4g", 0, 0.3309, 0], ["Sc", "2d", 0, 0.5, 0.5], ["Np", "4h", 0, 0.1664, 0.5], ["S", "4i", 0.2457, 0, 0.6823], ["S", "8j", 0.2178, 0.3425, 0.6807]], "relaxed_in": "r²SCAN+rVV10", "starting_structure": "a calculated one from the Alexandria database"}, "values": {"electron_mass_mₑ": 0.54, "electron_masses_by_direction_mₑ": {"along a": 0.37, "along b": 0.37, "normal to the ab plane": 11}, "electron_density_of_states_mass_mₑ": 1.3, "effective_density_of_conduction_states_at_300_K_per_cm3": 3.6e+19, "distance_to_the_next_conduction_band_of_its_spin_eV": 0.13, "hole_mass_mₑ": 1.4, "hole_masses_by_direction_mₑ": {"along b": 0.96, "along a": 0.96, "normal to the ab plane": "over 50"}, "hole_density_of_states_mass_mₑ": 2.1, "effective_density_of_valence_states_at_300_K_per_cm3": 7.9e+19, "distance_to_the_next_valence_band_of_its_spin_eV": 0.0}, "ground_state": {"method": "r²SCAN+rVV10", "program": "dft", "energy_above_hull_meV_per_atom": 12, "magnetic_order": "antiferromagnetic"}, "notes_on_the_results": {"notes": ["Spin–orbit coupling, which is left out, takes much of r²SCAN+rVV10's gap, so the real masses may be far from these, and even several times lighter.", "Holes: 0.96 mₑ along b, 0.96 along a and over 1300 normal to the ab plane, with a harmonic mean of 1.44. Their density-of-states mass, with all bands and valleys, is 2.15 mₑ. At the edge's own wavevector, the next band of its spin lies 0.01 eV lower. Among the states within 0.1 eV of the edge, that vertical distance falls to zero.", "The gap of these bands, 0.45 eV, is well under HSE06's, 1.41, so their edges may be other states than the real ones, or have other shapes."]}, "run_times": {"this_property": ["r²SCAN+rVV10 single point with band energies, with its SCF unconverged, 22 runs (48 atoms, 32 k-points, spin-polarised): from 13 min (bands at 1 k-point) to 43 min (bands at 160 k-points) on 16 vCPUs, summing to 9.0 h.", "r²SCAN+rVV10 single point with band energies, 11 runs (48 atoms, 32 k-points, spin-polarised): from 46 min (bands at 160 k-points) to 77 min (bands at 136 k-points) on 32 vCPUs (Intel Xeon), summing to 12 h.", "BoltzTraP2, band interpolation and Boltzmann transport (48 atoms, 22 bands, 625 irreducible k-points): 19 s on 4 vCPUs (AMD EPYC).", "Together these used 525 vCPU-hours."]}}